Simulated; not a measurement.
{"formula": "Sc4ZnC2S", "space_group": "P-6m2", "property": "electric field gradients and quadrupole couplings", "method": {"name": "r²SCAN", "program": "dft", "known_error": "In our tests on 74 crystals, none a known magnet or with a U, 83 quadrupole couplings lay typically 10% from the measured ones, but small ones can be far off, and in four salts with nearly degenerate d orbitals Fe's Mössbauer splittings were mostly 1.6 to 3 times too large."}, "notes": ["The gradients are for atoms at rest. Vzz is the tensor's principal value of largest size. A coupling is the size of eQVzz/h, for the isotope's tabulated quadrupole moment Q (Stone, IAEA, INDC(NDS)-0833, 2021). A site's number counts its element's sites in the structure's order.", "The gradients are those of the magnetic state, whose order, uneven filling of the orbitals or slight distortion can give a site a gradient or an asymmetry that the structure's symmetry forbids. Where it makes a site's atoms differ, the largest is given. An NQR line leaves out the hyperfine field of that order, which would split it.", "The remaining notes are on the crystal's structure and ground state.", "r²SCAN can give a metal moments that are too large, or that the real one lacks, and can choose the wrong order."], "caution": "Some of these results are doubtful; see the notes after them.", "structure": {"cell": {"a": 3.401, "c": 12.983}, "sites": [["Sc", "2g", 0, 0, 0.3643], ["Sc", "2h", "1/3", "2/3", 0.1767], ["Zn", "1a", 0, 0, 0], ["C", "2i", "2/3", "1/3", 0.2683], ["S", "1d", "1/3", "2/3", 0.5]], "relaxed_in": "r²SCAN", "starting_structure": "a calculated one from the Open Quantum Materials Database"}, "values": {"sites": {"Sc1": {"Vzz_1e21_V_per_m2": -0.09, "asymmetry": 0.0, "Vzz_axis": "along c", "isotope": "45Sc", "quadrupole_coupling_size_MHz": 0.474, "highest_NQR_line_MHz": 0.102}, "Sc2": {"Vzz_1e21_V_per_m2": 1.74, "asymmetry": 0.0, "Vzz_axis": "along c", "isotope": "45Sc", "quadrupole_coupling_size_MHz": 9.23, "highest_NQR_line_MHz": 1.98}, "Zn": {"Vzz_1e21_V_per_m2": -3.69, "asymmetry": 0.0, "isotope": "67Zn", "quadrupole_coupling_size_MHz": 10.9, "highest_NQR_line_MHz": 3.26}, "C": {"Vzz_1e21_V_per_m2": 0.48, "asymmetry": 0.0}, "S": {"Vzz_1e21_V_per_m2": 2.46, "asymmetry": 0.0, "isotope": "33S", "quadrupole_coupling_size_MHz": 4.12, "highest_NQR_line_MHz": 2.06}}}, "ground_state": {"method": "r²SCAN", "program": "dft", "energy_above_hull_meV_per_atom": 82, "magnetic_order": "antiferromagnetic", "kind_of_order_is_decided_in_this_method": false}, "notes_on_the_results": {"notes": ["At Zn, C and S, a coarser mesh of k-points may change the gradient by up to a quarter, or by 0.04 × 10²¹ V/m² where it is small.", "The remaining notes are on the crystal's structure and ground state.", "The magnetic order is undecided, since the lowest states are too close to rank with confidence."]}, "run_times": {"this_property": ["r²SCAN single point with electric field gradients, 2 runs (16 atoms, spin-polarised): 32 s (1,083 k-points) and 32 s (450 k-points) on 16 vCPUs (AMD EPYC)."]}}